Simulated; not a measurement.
{"formula": "Rb2CoTe2", "space_group": "Ibam", "property": "magnetic ground state among collinear orders", "method": {"name": "r²SCAN+rVV10", "program": "dft", "known_error": "On insulators without a U in our tests, it told rightly whether a magnet has a net moment or is an antiferromagnet in 124 of 135, missed measured ordered moments by 0.4 μB on average, and gave an order to 9 of 22 that really have none. Its competing phases and elements may have used any of our builds. Put on one zero, their energies agreed within 0.13 meV per atom in nine of ten, but about one magnetic run in fifty ended in another state."}, "notes": ["The moments are spins alone, and a site's is that within a sphere whose radius is about 0.4 of its atom's shortest bond.", "The values with spin–orbit coupling rest on a further run, with no atom moved and the spins started along c. All the others leave it out.", "Without a U, the gap in r²SCAN+rVV10 of a compound with moments on an open d shell can be several times too narrow.", "r²SCAN puts the magnetic metals Cr, Fe and Co too low in energy beside many of their compounds, so this crystal's energy above the hull may be too high."], "caution": "Some of these results are doubtful; see the notes after them.", "values": {"magnetic_order": "antiferromagnetic", "kind_of_order_is_decided_in_this_method": true, "net_moment_μB_per_formula_unit": 0.0, "site_moments_μB": {"Co": [2.29, -2.29]}, "with_spin_orbit": {"sizes_of_spin_moments_μB": {"Co": 2.28}}, "without_it_on_the_same_k_points": {"sizes_of_spin_moments_μB": {"Co": 2.28}}, "list_of_orders": [{"order": "the ground state's order (spins opposed in all of the Co–Co pairs at 3.46 Å, none at 7.48 Å and all at 8.15 Å)", "energy_meV_per_magnetic_atom": -105}, {"order": "spins opposed in all of the Co–Co pairs at 3.46 Å, all at 7.48 Å and half at 8.15 Å", "energy_meV_per_magnetic_atom": -105}, {"order": "spins opposed in all of the Co–Co pairs at 3.46 Å, none at 7.48 Å and none at 8.15 Å", "energy_meV_per_magnetic_atom": -105}, {"order": "spins opposed in half of the Co–Co pairs at 3.46 Å, none at 7.48 Å and half at 8.15 Å", "energy_meV_per_magnetic_atom": -57}, {"order": "parallel spins", "energy_meV_per_magnetic_atom": 0}]}, "structure": {"cell": {"a": 7.477, "b": 14.438, "c": 6.886}, "sites": [["Rb", "8j", 0.1733, 0.3562, 0], ["Co", "4a", 0, 0, 0.25], ["Te", "8j", 0.1806, 0.1012, 0]], "relaxed_in": "r²SCAN+rVV10", "starting_structure": "a calculated one from the Alexandria database"}, "ground_state": {"method": "r²SCAN+rVV10", "program": "dft", "energy_above_hull_meV_per_atom": 32}, "notes_on_the_results": {"notes": ["By their coarse meshes of k-points, the list's energies can be several meV off.", "Spins are opposed in all of the Co–Co pairs at 3.44 Å. The spins form alternating (011) layers, 3.1 Å apart.", "This is the lowest state found from nine collinear starts. The list's distances and energies, per Co, are from rougher runs with fewer k-points, on the structure relaxed from parallel spins. With the two compared states relaxed and with the full k-points, this state lies 111 meV per Co below parallel spins. The list leaves out further states, from −57 up."]}}